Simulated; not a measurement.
{"formula": "Ni7Ir3Si4", "space_group": "C2/m", "property": "optical response and colour of a metal", "method": {"name": "r²SCAN", "program": "dft", "known_error": "In our tests on 21 metals, its reflectance near 633 nm missed the measured one by 4 percentage points in the median, but by 19 to 28 in copper, TiN and AuAl₂, and in an earlier test by 38 in VN."}, "notes": ["The spectrum is that of independent particles, without local fields or spin–orbit coupling. The free electrons' damping isn't calculated, but taken as 0.1 eV. The transitions between bands are smeared by 0.1 eV, and their lifetimes, which would smooth peaks and dips, are left out.", "A reflectance is a flat surface's at normal incidence, and the colour is that of its mirror reflection in daylight. They and ε are means over polarisations. The film is free-standing and has that mean ε, and the sunlight is AM1.5G. The sphere is far smaller than the wavelength, and a value for a range is a mean over photon energy.", "The lowest plasmon is taken as the first energy at which ε₁ rises through zero with an ε₂ under 2, or under 5 if that zero is sharp. The strongest peak of energy loss can lie far higher. Over 8 eV ε₁ often grazes zero, so the plasmon can be many eV wide, and another zero could have counted. Its energy hasn't been tested against measurement."], "structure": {"cell": {"a": 12.358, "b": 3.848, "c": 9.206, "beta": 132.21}, "sites": [["Ni", "2a", 0, 0, 0], ["Ni", "4i", 0.1731, 0, 0.8925], ["Ni", "4i", 0.3488, 0, 0.513], ["Ni", "4i", 0.447, 0, 0.1187], ["Ir", "2c", 0, 0, 0.5], ["Ir", "4i", 0.3015, 0, 0.7547], ["Si", "4i", 0.0889, 0, 0.3145], ["Si", "4i", 0.3205, 0, 0.2396]], "relaxed_in": "r²SCAN", "starting_structure": "a calculated one from the Alexandria database"}, "values": {"unscreened_plasma_energy_of_free_electrons_eV": 3.25, "least_unscreened_plasma_energy_over_polarisations_eV": 2.25, "polarisation_of_plasmon_and_onset": "in the direction in which the crystal conducts best", "lowest_plasmon_eV": 21.54, "interband_onset_eV": null, "reflectance_percent": {"450 nm": 51, "550 nm": 56, "633 nm": 58, "650 nm": 58}, "permittivity_at_633_nm": {"ε1": -1.0, "ε2": 24}, "interband_ε2": {"0.5 eV": 64, "0.75 eV": 44, "1 eV": 37, "1.25 eV": 33, "1.5 eV": 29, "2 eV": 24, "3 eV": 12, "5 eV": 7.5}, "plasmonic_quality_−ε1/ε2_at_633_nm": 0.04, "colour_CIELAB": {"L*": 80, "a*": 0, "b*": 5, "C*": 5}, "sunlight_absorbed_by_an_opaque_piece_percent": 42, "daylight_through_a_10_nm_film_percent": 22, "width_of_hyperbolic_range_eV": 0.0, "absorption_of_a_small_sphere_in_water_um2_per_um3": {"400 to 700 nm": 16, "700 to 1350 nm": 4.5}, "mean_interband_ε2_from_800_to_2500_nm": 39}, "ground_state": {"method": "r²SCAN", "program": "dft", "energy_above_hull_meV_per_atom": 101, "magnetic_order": "none"}, "notes_on_the_results": {"notes": ["The free electrons' plasma energy is 3.25 eV (4.2 along b, 3.0 at 30° from c and 2.3 at 13° from a). The plasmon is given for light polarised in the direction in which the crystal conducts best. That polarisation's ε₁ first rises through zero at 1.20 eV, but with an ε₂ of 35 that is too damped to count as a plasmon. The lowest zero that is sharp, or has little loss, is the plasmon at 21.54 eV.", "Up to 8 eV, the mean ε₂ of the transitions between bands has a local peak of 9.4 at 7.2 eV. For light polarised in the direction in which the crystal conducts best, the ε₂ of the transitions between bands is already over 1 at 0.3 eV, the lowest energy that is looked at, so no onset is given. A clear window, in which it stays under 1 just above the plasmon, is looked for only where the plasmon lies under 5 eV.", "At 633 nm, by axis, ε is −2.5 + 24i along b, −0.99 + 25i at 19° from a and 0.43 + 24i at 61° from c. Depending on the polarisation, the reflectance runs from 56 to 59%, a contrast of 2 points by the unrounded values.", "The absorption of a small sphere of it in water has no strong, clear peak between 0.5 and 5 eV, but rises to 44 μm² per μm³ by 5 eV. The sphere's plasmon needs ε₁ near −3.5 and a small ε₂.", "From 3.01 eV to 4.35 eV, ε₁ is negative for one polarisation and positive for another, and that is the widest of several such stretches. But to count as hyperbolic it has to be larger in size than ε₂ in both, and no such range is 0.05 eV wide. Within that stretch it comes nearest at 3.57 eV, where ε is −1.2 + 10i along b and 1.2 + 10i at 22° from a."]}, "run_times": {"this_property": ["r²SCAN single point with independent-particle optics (14 atoms, 375 k-points, 202 bands, k·p interpolation between the k-points): 2.5 min on 16 vCPUs (Intel Xeon)."]}}